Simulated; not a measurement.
{"formula": "Sr2Zn3Sn", "space_group": "Fmmm", "property": "relaxed structure and formation energy", "method": {"name": "r²SCAN", "program": "dft", "known_error": "On alloys and other crystals with few anions or none in our tests, it missed measured formation enthalpies by 0.05 eV per atom and volumes by 1.5% on average. Its competing phases and elements may have used any of our builds. Put on one zero, their energies agreed within 0.13 meV per atom in nine of ten, but about one magnetic run in fifty ended in another state."}, "notes": ["A learned potential took the relaxation's first steps, and DFT finished it. No distortion of lower symmetry was looked for, except any that an order of spins or orbitals brings, so the crystal may be unstable against one.", "The values with spin–orbit coupling rest on a further run, with no atom moved. All the others leave it out.", "The hull is built from a list of measured and predicted phases of these elements, in the same method. Most of those were relaxed by a learned potential and then loosely by DFT, which in a few left the potential's cell as it was.", "The states at the Fermi level are averaged over about 0.1 eV.", "A label such as Sr1 counts that element's sites, in the structure's order.", "The formation energy is relative to fcc Sr (ferromagnetic in r²SCAN, unlike the real metal; the moments lower that metal by about 8 meV per Sr atom), hcp Zn and grey Sn.", "Our list of phases has no other structure of this formula, so none was compared.", "r²SCAN puts grey tin, the reference for Sn, about 0.1 eV per atom too far below white tin, the metal (against the real difference in Mehl et al., arXiv:2010.07168). So a metal's formation energy can be about 0.1 eV too high for each Sn atom, as our fit to measured intermetallics also finds, with a wide scatter. That changes its energy above the hull only where elemental Sn is a competing phase."], "structure": {"cell": {"a": 8.566, "b": 9.287, "c": 15.93}, "sites": [["Sr", "8f", 0.25, 0.25, 0.25], ["Sr", "8g", 0.239, 0, 0], ["Zn", "8i", 0, 0, 0.163], ["Zn", "16m", 0, 0.2459, 0.0801], ["Sn", "8i", 0, 0, 0.3357]], "relaxed_in": "r²SCAN", "before_relaxation": {"source": "a calculated one from the Alexandria database", "space_group": "Fmmm", "cell": {"a": 8.425, "b": 9.415, "c": 16.215}, "sites": [["Sr", "8f", 0.25, 0.25, 0.25], ["Sr", "8g", 0.2402, 0, 0], ["Zn", "8i", 0, 0, 0.1629], ["Zn", "16m", 0, 0.2456, 0.08], ["Sn", "8i", 0, 0, 0.3357]]}}, "values": {"formation_energy_eV_per_atom": -0.41, "energy_above_hull_meV_per_atom": 63, "cohesive_energy_eV_per_atom": 2.29, "band_gap_eV": 0.0, "states_at_fermi_level_per_eV_per_atom": 0.52, "unenhanced_sommerfeld_coefficient_mJ_per_K2_per_mol_of_atoms": 1.24, "density_g_per_cm3": 5.14, "volume_Å3_per_atom": 26.4, "magnetic_order": "none", "formation_energy_with_spin_orbit_eV_per_atom": -0.411, "band_gap_with_spin_orbit_eV": 0.0, "states_at_fermi_level_with_spin_orbit_per_eV_per_atom": 0.53, "dimensions_of_bonding": 3, "is_polar": false, "nearest_neighbours_Å": {"Zn–Zn": 2.55, "Zn–Sn": 2.71, "Sr–Zn": 3.31, "Sr–Sn": 3.44}, "neighbours": {"Sr1": "4 Sn at 3.44 Å and 8 Zn at 3.45 Å", "Sr2": "10 Zn (2 at 3.31, 4 at 3.32 and 4 at 3.49 Å) and 2 Sn at 3.44 Å", "Zn1": "2 Zn at 2.64 Å, 1 Sn at 2.75 Å and 6 Sr (2 at 3.31 and 4 at 3.45 Å)", "Zn2": "2 Zn at 2.55 and 2.64 Å, 1 Sn at 2.71 Å and 6 Sr (2 at 3.32, 2 at 3.45 and 2 at 3.49 Å)", "Sn": "3 Zn (2 at 2.71 and 1 at 2.75 Å) and 6 Sr at 3.44 Å"}, "lowest_mixture_of_other_formulas": [{"formula": "SrZn5", "space_group": "Pnma", "share_of_atoms": 0.5, "formation_energy_eV_per_atom": -0.26, "structure_is_from": "the Materials Project"}, {"formula": "Sr2Sn", "space_group": "Pnma", "share_of_atoms": 0.25, "formation_energy_eV_per_atom": -0.753, "structure_is_from": "the Materials Project"}, {"formula": "SrZnSn", "space_group": "P6_3/mmc", "share_of_atoms": 0.25, "formation_energy_eV_per_atom": -0.62, "structure_is_from": "the Materials Project"}], "energy_above_that_mixture_meV_per_atom": 63}, "notes_on_the_results": {"notes": ["The relaxed crystal is itself among the listed phases, one from Alexandria.", "No lower state came from starting with parallel spins."]}, "run_times": {"relaxation_and_ground_state": ["The learned potential PET-MAD, first guess at the structure, which DFT may not use (12 atoms): 11 s on 4 vCPUs (AMD EPYC).", "r²SCAN single point, 2 runs (12 atoms): 16 s (128 k-points, light settings) and 23 s (32 k-points, spin-polarised) on 4 vCPUs (AMD EPYC).", "r²SCAN single point, 3 runs (12 atoms): from 8 s (128 k-points, spin-polarised, light settings) to 13 s (288 k-points) on 16 vCPUs (AMD EPYC), summing to 32 s.", "r²SCAN relaxation (12 atoms, 128 k-points, 4 steps): 13 s on 16 vCPUs (AMD EPYC).", "r²SCAN single point with band energies (12 atoms, 147 k-points, bands at 137 k-points): 18 s on 16 vCPUs (AMD EPYC).", "r²SCAN single point with density of states (12 atoms, 75 k-points, 600-point k-mesh for the density of states): 14 s on 16 vCPUs (AMD EPYC).", "r²SCAN+SOC single point with density of states (12 atoms, 75 k-points, 600-point k-mesh for the density of states): 35 s on 16 vCPUs (AMD EPYC).", "Together these used 33 vCPU-minutes."]}}